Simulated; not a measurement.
{"material": "amorphous Y₀.₇Sr₀.₃O₁.₃₅ on 4H-SiC", "family": "amorphous insulators on GaN and silicon carbide", "design": {"channel": "4H-SiC", "host": "Y", "guest": "Sr", "share": 0.3, "nitrogen": 0}, "what": "one periodic stack of amorphous Y₀.₇Sr₀.₃O₁.₃₅ and 4H-SiC(0001), with two interfaces", "formula": "Sr12Y28C120H24O66Si120", "method": "Quenched from the melt with the learned potential PET-MAD, and partly relaxed in r²SCAN with the channel's inner planes held. The barriers use this stack's line-up, HSE06 edges for the channel, and dielectric-dependent PBE0 edges for the vibrating glass. The channel is two mirrored halves, whose backs are capped with hydrogen and face each other across a gap.", "check_against_measurements": {"summary": "Barriers for holes were compared with 18 photoemission values from three groups, mostly of simple oxides on GaN. A change of insulator within one group's values was 0.63 eV off, against 1.03 eV for predicting no change, but among the metal oxides alone it was hardly better than predicting no change. Barriers for electrons failed the same check (1.6 eV off, no better than no change), and oxynitrides, the interface's own dipole and the other properties are unchecked.", "properties": {"barrier for holes": {"bar": "missed, with an error in a change of 0.63 eV, where 0.5 was allowed and predicting no change gives 1.03", "least_change_taken_as_resolved": "0.65 eV"}}, "failed": {"barrier for electrons": "an error in a change of 1.63 eV, against a bar of 0.50 and 1.60 for predicting no change"}}, "known_limit": "Against 12 measured cases on GaN and SiC, ten of this method's conduction edges were within about 0.8 eV, as often high as low. MgO's was about 3 eV too low, and that of an oxide of Al and Ti 1.5 eV too high. So a change in the barrier for electrons between insulators was no better than predicting none.", "caveats": ["By our own rule, a cell is partly crystallised if its cations' strongest Bragg peak is over half a perfect crystal's. Glassy ones have 0.15 to 0.4 of it, and some lie between.", "The hybrid's gaps of these glasses can miss those of real films by about 2 eV either way. Silica's is 9.9 eV against a measured 8.9 (Afanas'ev and Stesmans, 2000), and MgO's barriers on GaN are 2.3 eV for holes and 0.1 for electrons, against a measured 1.2 and 2.8 (Supardan and colleagues, 2019)."], "quench_ps": 13.8, "partly_crystallised": false, "strongest_bragg_peak_of_the_cations": 0.328, "barriers_ev": {"electrons": -0.053, "holes": 2.281}, "r2scan_gap_at_one_k_point_ev": 1.838, "largest_force_left_ev_angstrom": 0.434, "structure_from_learned_potential": {"lattice_angstrom": [[9.228, 5.328, 0.0], [-9.228, 5.328, 0.0], [0.0, 0.0, 48.583]], "sites_fractional": [["Si", 0.0058, 0.5031, 0.5644], ["Si", 0.164, 0.8367, 0.5648], ["Si", 1.0, 0.0, 0.5636], ["Si", 0.1662, 0.3262, 0.5648], ["Si", 0.3297, 0.6685, 0.5644], ["Si", 0.3423, 0.1715, 0.5644], ["Si", 0.4976, 0.5167, 0.5632], ["Si", 0.677, 0.8393, 0.5634], ["Si", 0.5001, 0.9946, 0.564], ["Si", 0.666, 0.3324, 0.5643], ["Si", 0.8289, 0.6583, 0.564], ["Si", 0.8328, 0.1712, 0.5633], ["C", 0.1666, 0.6717, 0.5511], ["C", 0.3353, 0.0011, 0.5518], ["C", 0.1706, 0.164, 0.5513], ["C", 0.3251, 0.4991, 0.5508], ["C", 0.5029, 0.8305, 0.5514], ["C", 0.5031, 0.3431, 0.5521], ["C", 0.6708, 0.6709, 0.5503], ["C", 0.8376, 0.0064, 0.5505], ["C", 0.6629, 0.1653, 0.5509], ["C", 0.8347, 0.4961, 0.5513], ["C", 0.9954, 0.8304, 0.5515], ["C", 0.0033, 0.3349, 0.5515], ["Si", 0.1666, 0.6676, 0.5124], ["Si", 0.3335, 0.0001, 0.5126], ["Si", 0.1675, 0.1662, 0.5124], ["Si", 0.3312, 0.4995, 0.5123], ["Si", 0.5004, 0.8326, 0.5124], ["Si", 0.5005, 0.3352, 0.5127], ["Si", 0.6676, 0.6675, 0.5119], ["Si", 0.834, 0.0011, 0.512], ["Si", 0.6657, 0.1664, 0.5122], ["Si", 0.8336, 0.4992, 0.5124], ["Si", 0.999, 0.8325, 0.5125], ["Si", 0.001, 0.3339, 0.5125], ["C", 0.1667, 0.5, 0.4994], ["C", 0.3333, 0.8333, 0.4994], ["C", 0.1667, 1.0, 0.4994], ["C", 0.3333, 0.3333, 0.4994], ["C", 0.5, 0.6667, 0.4994], ["C", 0.5, 0.1667, 0.4994], ["C", 0.6667, 0.5, 0.4994], ["C", 0.8333, 0.8333, 0.4994], ["C", 0.6667, 1.0, 0.4994], ["C", 0.8333, 0.3333, 0.4994], ["C", 0.0, 0.6667, 0.4994], ["C", 0.0, 0.1667, 0.4994], ["Si", 0.1667, 0.5, 0.4604], ["Si", 0.3333, 0.8333, 0.4604], ["Si", 0.1667, 1.0, 0.4604], ["Si", 0.3333, 0.3333, 0.4604], ["Si", 0.5, 0.6667, 0.4604], ["Si", 0.5, 0.1667, 0.4604], ["Si", 0.6667, 0.5, 0.4604], ["Si", 0.8333, 0.8333, 0.4604], ["Si", 0.6667, 1.0, 0.4604], ["Si", 0.8333, 0.3333, 0.4604], ["Si", 0.0, 0.6667, 0.4604], ["Si", 0.0, 0.1667, 0.4604], ["C", 0.1667, 0.6667, 0.4474], ["C", 0.3333, 0.0, 0.4474], ["C", 0.1667, 0.1667, 0.4474], ["C", 0.3333, 0.5, 0.4474], ["C", 0.5, 0.8333, 0.4474], ["C", 0.5, 0.3333, 0.4474], ["C", 0.6667, 0.6667, 0.4474], ["C", 0.8333, 0.0, 0.4474], ["C", 0.6667, 0.1667, 0.4474], ["C", 0.8333, 0.5, 0.4474], ["C", 0.0, 0.8333, 0.4474], ["C", 0.0, 0.3333, 0.4474], ["Si", 0.1667, 0.6667, 0.4086], ["Si", 0.3333, 0.0, 0.4086], ["Si", 0.1667, 0.1667, 0.4086], ["Si", 0.3333, 0.5, 0.4086], ["Si", 0.5, 0.8333, 0.4086], ["Si", 0.5, 0.3333, 0.4086], ["Si", 0.6667, 0.6667, 0.4086], ["Si", 0.8333, 0.0, 0.4086], ["Si", 0.6667, 0.1667, 0.4086], ["Si", 0.8333, 0.5, 0.4086], ["Si", 0.0, 0.8333, 0.4086], ["Si", 0.0, 0.3333, 0.4086], ["C", 1.0, 0.5, 0.3957], ["C", 0.1667, 0.8333, 0.3957], ["C", 0.0, 0.0, 0.3957], ["C", 0.1667, 0.3333, 0.3957], ["C", 0.3333, 0.6667, 0.3957], ["C", 0.3333, 0.1667, 0.3957], ["C", 0.5, 0.5, 0.3957], ["C", 0.6667, 0.8333, 0.3957], ["C", 0.5, 1.0, 0.3957], ["C", 0.6667, 0.3333, 0.3957], ["C", 0.8333, 0.6667, 0.3957], ["C", 0.8333, 0.1667, 0.3957], ["Si", 1.0, 0.5, 0.3568], ["Si", 0.1667, 0.8333, 0.3568], ["Si", 0.0, 0.0, 0.3568], ["Si", 0.1667, 0.3333, 0.3568], ["Si", 0.3333, 0.6667, 0.3568], ["Si", 0.3333, 0.1667, 0.3568], ["Si", 0.5, 0.5, 0.3568], ["Si", 0.6667, 0.8333, 0.3568], ["Si", 0.5, 1.0, 0.3568], ["Si", 0.6667, 0.3333, 0.3568], ["Si", 0.8333, 0.6667, 0.3568], ["Si", 0.8333, 0.1667, 0.3568], ["C", 0.1667, 0.6667, 0.3438], ["C", 0.3333, 0.0, 0.3438], ["C", 0.1667, 0.1667, 0.3438], ["C", 0.3333, 0.5, 0.3438], ["C", 0.5, 0.8333, 0.3438], ["C", 0.5, 0.3333, 0.3438], ["C", 0.6667, 0.6667, 0.3438], ["C", 0.8333, 0.0, 0.3438], ["C", 0.6667, 0.1667, 0.3438], ["C", 0.8333, 0.5, 0.3438], ["C", 0.0, 0.8333, 0.3438], ["C", 0.0, 0.3333, 0.3438], ["H", 0.1667, 0.6667, 0.3218], ["H", 0.3333, 0.0, 0.3218], ["H", 0.1667, 0.1667, 0.3218], ["H", 0.3333, 0.5, 0.3218], ["H", 0.5, 0.8333, 0.3218], ["H", 0.5, 0.3333, 0.3218], ["H", 0.6667, 0.6667, 0.3218], ["H", 0.8333, 0.0, 0.3218], ["H", 0.6667, 0.1667, 0.3218], ["H", 0.8333, 0.5, 0.3218], ["H", 0.0, 0.8333, 0.3218], ["H", 0.0, 0.3333, 0.3218], ["Si", 0.0001, 0.5002, 0.0077], ["Si", 0.1644, 0.8335, 0.9989], ["Si", 0.0051, 0.0029, 0.9993], ["Si", 0.1758, 0.3389, 0.9996], ["Si", 0.3305, 0.6664, 0.0002], ["Si", 0.3352, 0.1699, 0.9992], ["Si", 0.5019, 0.5023, 0.9999], ["Si", 0.6651, 0.8335, 0.9987], ["Si", 0.4994, 0.9995, 0.998], ["Si", 0.6645, 0.334, 0.9985], ["Si", 0.8339, 0.6746, 0.9992], ["Si", 0.8334, 0.1631, 0.9985], ["C", 0.1655, 0.668, 0.0136], ["C", 0.3331, 0.0005, 0.0119], ["C", 0.1693, 0.1701, 0.0129], ["C", 0.3365, 0.5034, 0.0136], ["C", 0.499, 0.834, 0.0125], ["C", 0.5018, 0.3353, 0.0128], ["C", 0.667, 0.6688, 0.0129], ["C", 0.8342, 0.9996, 0.0121], ["C", 0.6686, 0.1687, 0.0116], ["C", 0.8324, 0.5023, 0.0117], ["C", 0.0007, 0.8351, 0.0131], ["C", 0.0014, 0.3322, 0.012], ["Si", 0.1673, 0.668, 0.0527], ["Si", 0.3333, 0.0003, 0.051], ["Si", 0.1675, 0.1671, 0.0515], ["Si", 0.3346, 0.5006, 0.0519], ["Si", 0.5003, 0.8337, 0.0513], ["Si", 0.4999, 0.3331, 0.0516], ["Si", 0.6667, 0.6677, 0.0516], ["Si", 0.8329, 0.9994, 0.0512], ["Si", 0.6663, 0.1664, 0.051], ["Si", 0.8323, 0.5005, 0.0522], ["Si", 0.0001, 0.8343, 0.0516], ["Si", 0.0002, 0.332, 0.0522], ["C", 0.1667, 0.5, 0.0647], ["C", 0.3333, 0.8333, 0.0647], ["C", 0.1667, 1.0, 0.0647], ["C", 0.3333, 0.3333, 0.0647], ["C", 0.5, 0.6667, 0.0647], ["C", 0.5, 0.1667, 0.0647], ["C", 0.6667, 0.5, 0.0647], ["C", 0.8333, 0.8333, 0.0647], ["C", 0.6667, 1.0, 0.0647], ["C", 0.8333, 0.3333, 0.0647], ["C", 0.0, 0.6667, 0.0647], ["C", 0.0, 0.1667, 0.0647], ["Si", 0.1667, 0.5, 0.1037], ["Si", 0.3333, 0.8333, 0.1037], ["Si", 0.1667, 1.0, 0.1037], ["Si", 0.3333, 0.3333, 0.1037], ["Si", 0.5, 0.6667, 0.1037], ["Si", 0.5, 0.1667, 0.1037], ["Si", 0.6667, 0.5, 0.1037], ["Si", 0.8333, 0.8333, 0.1037], ["Si", 0.6667, 1.0, 0.1037], ["Si", 0.8333, 0.3333, 0.1037], ["Si", 0.0, 0.6667, 0.1037], ["Si", 0.0, 0.1667, 0.1037], ["C", 0.1667, 0.6667, 0.1166], ["C", 0.3333, 0.0, 0.1166], ["C", 0.1667, 0.1667, 0.1166], ["C", 0.3333, 0.5, 0.1166], ["C", 0.5, 0.8333, 0.1166], ["C", 0.5, 0.3333, 0.1166], ["C", 0.6667, 0.6667, 0.1166], ["C", 0.8333, 0.0, 0.1166], ["C", 0.6667, 0.1667, 0.1166], ["C", 0.8333, 0.5, 0.1166], ["C", 0.0, 0.8333, 0.1166], ["C", 0.0, 0.3333, 0.1166], ["Si", 0.1667, 0.6667, 0.1555], ["Si", 0.3333, 0.0, 0.1555], ["Si", 0.1667, 0.1667, 0.1555], ["Si", 0.3333, 0.5, 0.1555], ["Si", 0.5, 0.8333, 0.1555], ["Si", 0.5, 0.3333, 0.1555], ["Si", 0.6667, 0.6667, 0.1555], ["Si", 0.8333, 0.0, 0.1555], ["Si", 0.6667, 0.1667, 0.1555], ["Si", 0.8333, 0.5, 0.1555], ["Si", 0.0, 0.8333, 0.1555], ["Si", 0.0, 0.3333, 0.1555], ["C", 1.0, 0.5, 0.1683], ["C", 0.1667, 0.8333, 0.1683], ["C", 0.0, 0.0, 0.1683], ["C", 0.1667, 0.3333, 0.1683], ["C", 0.3333, 0.6667, 0.1683], ["C", 0.3333, 0.1667, 0.1683], ["C", 0.5, 0.5, 0.1683], ["C", 0.6667, 0.8333, 0.1683], ["C", 0.5, 1.0, 0.1683], ["C", 0.6667, 0.3333, 0.1683], ["C", 0.8333, 0.6667, 0.1683], ["C", 0.8333, 0.1667, 0.1683], ["Si", 1.0, 0.5, 0.2073], ["Si", 0.1667, 0.8333, 0.2073], ["Si", 0.0, 0.0, 0.2073], ["Si", 0.1667, 0.3333, 0.2073], ["Si", 0.3333, 0.6667, 0.2073], ["Si", 0.3333, 0.1667, 0.2073], ["Si", 0.5, 0.5, 0.2073], ["Si", 0.6667, 0.8333, 0.2073], ["Si", 0.5, 1.0, 0.2073], ["Si", 0.6667, 0.3333, 0.2073], ["Si", 0.8333, 0.6667, 0.2073], ["Si", 0.8333, 0.1667, 0.2073], ["C", 0.1667, 0.6667, 0.2203], ["C", 0.3333, 0.0, 0.2203], ["C", 0.1667, 0.1667, 0.2203], ["C", 0.3333, 0.5, 0.2203], ["C", 0.5, 0.8333, 0.2203], ["C", 0.5, 0.3333, 0.2203], ["C", 0.6667, 0.6667, 0.2203], ["C", 0.8333, 0.0, 0.2203], ["C", 0.6667, 0.1667, 0.2203], ["C", 0.8333, 0.5, 0.2203], ["C", 0.0, 0.8333, 0.2203], ["C", 0.0, 0.3333, 0.2203], ["H", 0.1667, 0.6667, 0.2423], ["H", 0.3333, 0.0, 0.2423], ["H", 0.1667, 0.1667, 0.2423], ["H", 0.3333, 0.5, 0.2423], ["H", 0.5, 0.8333, 0.2423], ["H", 0.5, 0.3333, 0.2423], ["H", 0.6667, 0.6667, 0.2423], ["H", 0.8333, 0.0, 0.2423], ["H", 0.6667, 0.1667, 0.2423], ["H", 0.8333, 0.5, 0.2423], ["H", 0.0, 0.8333, 0.2423], ["H", 0.0, 0.3333, 0.2423], ["O", 0.9449, 0.3467, 0.6516], ["Y", 0.461, 0.9489, 0.8874], ["Y", 0.1141, 0.1774, 0.8726], ["O", 0.6652, 0.3448, 0.9647], ["Y", 0.0628, 0.3309, 0.8156], ["O", 0.7052, 0.8548, 0.5971], ["O", 0.4634, 0.5086, 0.7746], ["O", 0.8433, 0.8154, 0.7125], ["O", 0.9496, 0.1178, 0.8401], ["Y", 0.1961, 0.9973, 0.9378], ["O", 0.1606, 0.1105, 0.7227], ["O", 0.1555, 0.8208, 0.9659], ["O", 0.6617, 0.3253, 0.5985], ["O", 0.0898, 0.2588, 0.775], ["Y", 0.4346, 0.475, 0.8175], ["Y", 0.4681, 0.6653, 0.942], ["O", 0.5272, 0.6653, 0.8474], ["Y", 0.8536, 0.8082, 0.6255], ["O", 0.0712, 0.7628, 0.8204], ["O", 0.3267, 0.709, 0.6534], ["O", 0.8276, 0.1838, 0.5963], ["Sr", 0.9354, 0.0424, 0.7482], ["O", 0.414, 0.1118, 0.9127], ["Sr", 0.2468, 0.5012, 0.7581], ["Y", 0.3222, 0.7155, 0.698], ["O", 0.0179, 0.5104, 0.5982], ["O", 0.6581, 0.8251, 0.9651], ["O", 0.0672, 0.0994, 0.9146], ["O", 0.2484, 0.3716, 0.8457], ["Sr", 0.0878, 0.0058, 0.8112], ["O", 0.7497, 0.4939, 0.7073], ["Y", 0.6652, 0.583, 0.8749], ["O", 0.9974, 0.9988, 0.5975], ["O", 0.819, 0.8798, 0.7961], ["O", 0.8596, 0.1169, 0.705], ["Y", 0.4908, 0.3517, 0.9339], ["Sr", 0.7509, 0.2615, 0.6948], ["O", 0.3663, 0.1826, 0.5985], ["O", 0.449, 0.4965, 0.9056], ["O", 0.0202, 0.7913, 0.9148], ["O", 0.4759, 0.9636, 0.8409], ["Y", 0.9325, 0.6921, 0.6963], ["Sr", 0.8712, 0.3425, 0.8777], ["O", 0.4124, 0.4456, 0.7179], ["Y", 0.8485, 0.4607, 0.6275], ["O", 0.3388, 0.2121, 0.8036], ["Sr", 0.5256, 0.4347, 0.6247], ["Y", 0.6748, 0.1725, 0.939], ["O", 0.3104, 0.6592, 0.9674], ["O", 0.19, 0.0302, 0.8576], ["O", 0.5413, 0.7978, 0.7136], ["Y", 0.32, 0.563, 0.8781], ["Y", 0.1846, 0.1276, 0.6261], ["O", 0.4907, 0.5652, 0.5948], ["Y", 0.7304, 0.9003, 0.6875], ["Sr", 0.8489, 0.8798, 0.9316], ["O", 0.5009, 0.5031, 0.9662], ["Y", 0.2781, 0.7643, 0.8259], ["O", 0.4793, 0.1842, 0.7063], ["Sr", 0.3601, 0.2603, 0.7562], ["Sr", 0.1335, 0.2932, 0.6959], ["O", 0.8754, 0.572, 0.8653], ["Y", 0.8992, 0.5764, 0.936], ["Y", 0.5273, 0.3915, 0.6903], ["O", 0.9027, 0.3779, 0.9283], ["O", 0.81, 0.6304, 0.5978], ["Y", 0.856, 0.552, 0.8227], ["O", 0.6853, 0.1059, 0.8969], ["O", 0.3403, 0.1794, 0.9657], ["O", 0.5, 0.9774, 0.5978], ["O", 0.8416, 0.1591, 0.9648], ["O", 0.8306, 0.6774, 0.966], ["Y", 0.8659, 0.1327, 0.6348], ["O", 0.2311, 0.7246, 0.8682], ["O", 0.2436, 0.5659, 0.8059], ["Y", 0.5211, 0.7943, 0.6237], ["O", 0.1115, 0.372, 0.8929], ["O", 0.3204, 0.6799, 0.598], ["O", 0.1672, 0.3011, 0.5986], ["O", 0.6171, 0.4536, 0.8359], ["Y", 0.1862, 0.7908, 0.6379], ["Y", 0.2639, 0.0472, 0.6934], ["O", 0.0194, 0.0065, 0.9662], ["O", 0.8951, 0.3809, 0.8242], ["O", 0.5102, 0.006, 0.9649], ["O", 0.6454, 0.3344, 0.6535], ["O", 0.6434, 0.0168, 0.6502], ["O", 0.8343, 0.8121, 0.8655], ["O", 0.3012, 0.0195, 0.6475], ["O", 0.1548, 0.8474, 0.5982], ["O", 0.6574, 0.7302, 0.6506], ["O", 0.1608, 0.5184, 0.7124], ["Sr", 0.4478, 0.1797, 0.8416], ["O", 0.9745, 0.0161, 0.6521], ["Y", 0.7403, 0.8939, 0.8358], ["Y", 0.0511, 0.7979, 0.8708], ["Y", 0.0383, 0.2742, 0.9349], ["O", 0.1871, 0.3525, 0.9666], ["O", 0.3154, 0.2993, 0.6584], ["O", 0.1791, 0.814, 0.6932], ["Y", 0.5256, 0.1298, 0.6288], ["Sr", 0.189, 0.4775, 0.6285], ["Sr", 0.6242, 0.6578, 0.7421], ["O", 0.9498, 0.681, 0.6501], ["O", 0.4582, 0.7636, 0.9042], ["O", 0.699, 0.4808, 0.9122]]}, "structure_after_r2scan": {"lattice_angstrom": [[9.228, 5.328, 0.0], [-9.228, 5.328, 0.0], [0.0, 0.0, 48.583]], "sites_fractional": [["Si", 0.0069, 0.507, 0.5647], ["Si", 0.1614, 0.8393, 0.5635], ["Si", 0.997, 0.0, 0.5639], ["Si", 0.1622, 0.3239, 0.5649], ["Si", 0.3288, 0.6685, 0.5647], ["Si", 0.3422, 0.1695, 0.5638], ["Si", 0.4925, 0.5098, 0.5646], ["Si", 0.6757, 0.8393, 0.5639], ["Si", 0.4993, 0.9937, 0.564], ["Si", 0.6649, 0.3329, 0.5645], ["Si", 0.8259, 0.6587, 0.5634], ["Si", 0.8316, 0.1757, 0.5638], ["C", 0.167, 0.6737, 0.5511], ["C", 0.335, 0.0001, 0.5512], ["C", 0.1692, 0.1626, 0.5515], ["C", 0.3237, 0.4983, 0.5515], ["C", 0.5019, 0.83, 0.5516], ["C", 0.5019, 0.3419, 0.552], ["C", 0.6651, 0.6684, 0.5509], ["C", 0.8359, 0.0087, 0.5511], ["C", 0.6615, 0.1655, 0.5511], ["C", 0.8345, 0.4969, 0.5515], ["C", 0.992, 0.8312, 0.551], ["C", 0.0021, 0.3369, 0.5517], ["Si", 0.1667, 0.6677, 0.5123], ["Si", 0.3338, 0.9999, 0.5123], ["Si", 0.1672, 0.1657, 0.5124], ["Si", 0.3311, 0.4994, 0.5126], ["Si", 0.5003, 0.8322, 0.5125], ["Si", 0.5005, 0.3354, 0.5126], ["Si", 0.6661, 0.6669, 0.5122], ["Si", 0.8338, 0.0017, 0.5122], ["Si", 0.6655, 0.1663, 0.5123], ["Si", 0.8336, 0.499, 0.5124], ["Si", 0.9982, 0.8328, 0.5122], ["Si", 0.0008, 0.3343, 0.5126], ["C", 0.1667, 0.5, 0.4994], ["C", 0.3333, 0.8333, 0.4994], ["C", 0.1667, 1.0, 0.4994], ["C", 0.3333, 0.3333, 0.4994], ["C", 0.5, 0.6667, 0.4994], ["C", 0.5, 0.1667, 0.4994], ["C", 0.6667, 0.5, 0.4994], ["C", 0.8333, 0.8333, 0.4994], ["C", 0.6667, 1.0, 0.4994], ["C", 0.8333, 0.3333, 0.4994], ["C", 0.0, 0.6667, 0.4994], ["C", 0.0, 0.1667, 0.4994], ["Si", 0.1667, 0.5, 0.4604], ["Si", 0.3333, 0.8333, 0.4604], ["Si", 0.1667, 1.0, 0.4604], ["Si", 0.3333, 0.3333, 0.4604], ["Si", 0.5, 0.6667, 0.4604], ["Si", 0.5, 0.1667, 0.4604], ["Si", 0.6667, 0.5, 0.4604], ["Si", 0.8333, 0.8333, 0.4604], ["Si", 0.6667, 1.0, 0.4604], ["Si", 0.8333, 0.3333, 0.4604], ["Si", 0.0, 0.6667, 0.4604], ["Si", 0.0, 0.1667, 0.4604], ["C", 0.1667, 0.6667, 0.4474], ["C", 0.3333, 0.0, 0.4474], ["C", 0.1667, 0.1667, 0.4474], ["C", 0.3333, 0.5, 0.4474], ["C", 0.5, 0.8333, 0.4474], ["C", 0.5, 0.3333, 0.4474], ["C", 0.6667, 0.6667, 0.4474], ["C", 0.8333, 0.0, 0.4474], ["C", 0.6667, 0.1667, 0.4474], ["C", 0.8333, 0.5, 0.4474], ["C", 0.0, 0.8333, 0.4474], ["C", 0.0, 0.3333, 0.4474], ["Si", 0.1667, 0.6667, 0.4086], ["Si", 0.3333, 0.0, 0.4086], ["Si", 0.1667, 0.1667, 0.4086], ["Si", 0.3333, 0.5, 0.4086], ["Si", 0.5, 0.8333, 0.4086], ["Si", 0.5, 0.3333, 0.4086], ["Si", 0.6667, 0.6667, 0.4086], ["Si", 0.8333, 0.0, 0.4086], ["Si", 0.6667, 0.1667, 0.4086], ["Si", 0.8333, 0.5, 0.4086], ["Si", 0.0, 0.8333, 0.4086], ["Si", 0.0, 0.3333, 0.4086], ["C", 1.0, 0.5, 0.3957], ["C", 0.1667, 0.8333, 0.3957], ["C", 0.0, 0.0, 0.3957], ["C", 0.1667, 0.3333, 0.3957], ["C", 0.3333, 0.6667, 0.3957], ["C", 0.3333, 0.1667, 0.3957], ["C", 0.5, 0.5, 0.3957], ["C", 0.6667, 0.8333, 0.3957], ["C", 0.5, 1.0, 0.3957], ["C", 0.6667, 0.3333, 0.3957], ["C", 0.8333, 0.6667, 0.3957], ["C", 0.8333, 0.1667, 0.3957], ["Si", 1.0, 0.5, 0.3568], ["Si", 0.1667, 0.8333, 0.3568], ["Si", 0.0, 0.0, 0.3568], ["Si", 0.1667, 0.3333, 0.3568], ["Si", 0.3333, 0.6667, 0.3568], ["Si", 0.3333, 0.1667, 0.3568], ["Si", 0.5, 0.5, 0.3568], ["Si", 0.6667, 0.8333, 0.3568], ["Si", 0.5, 1.0, 0.3568], ["Si", 0.6667, 0.3333, 0.3568], ["Si", 0.8333, 0.6667, 0.3568], ["Si", 0.8333, 0.1667, 0.3568], ["C", 0.1667, 0.6667, 0.3438], ["C", 0.3333, 0.0, 0.3438], ["C", 0.1667, 0.1667, 0.3438], ["C", 0.3333, 0.5, 0.3438], ["C", 0.5, 0.8333, 0.3438], ["C", 0.5, 0.3333, 0.3438], ["C", 0.6667, 0.6667, 0.3438], ["C", 0.8333, 0.0, 0.3438], ["C", 0.6667, 0.1667, 0.3438], ["C", 0.8333, 0.5, 0.3438], ["C", 0.0, 0.8333, 0.3438], ["C", 0.0, 0.3333, 0.3438], ["H", 0.1667, 0.6667, 0.3218], ["H", 0.3333, 0.0, 0.3218], ["H", 0.1667, 0.1667, 0.3218], ["H", 0.3333, 0.5, 0.3218], ["H", 0.5, 0.8333, 0.3218], ["H", 0.5, 0.3333, 0.3218], ["H", 0.6667, 0.6667, 0.3218], ["H", 0.8333, 0.0, 0.3218], ["H", 0.6667, 0.1667, 0.3218], ["H", 0.8333, 0.5, 0.3218], ["H", 0.0, 0.8333, 0.3218], ["H", 0.0, 0.3333, 0.3218], ["Si", 0.0012, 0.4992, 0.0078], ["Si", 0.165, 0.8324, 0.9997], ["Si", 0.0042, 0.0007, 0.9993], ["Si", 0.1737, 0.3367, 0.9995], ["Si", 0.3305, 0.6648, 0.0005], ["Si", 0.3344, 0.1677, 0.9994], ["Si", 0.5014, 0.4999, 0.0002], ["Si", 0.6651, 0.831, 0.9987], ["Si", 0.4989, 0.9973, 0.9985], ["Si", 0.6653, 0.3311, 0.9986], ["Si", 0.8349, 0.6714, 0.9994], ["Si", 0.8323, 0.1611, 0.9989], ["C", 0.1662, 0.667, 0.014], ["C", 0.3334, 0.9996, 0.0123], ["C", 0.1686, 0.1684, 0.0128], ["C", 0.3356, 0.501, 0.0135], ["C", 0.4994, 0.8322, 0.0125], ["C", 0.5019, 0.3333, 0.0126], ["C", 0.6674, 0.6666, 0.0128], ["C", 0.8338, 0.9975, 0.0121], ["C", 0.668, 0.1664, 0.0119], ["C", 0.8326, 0.4997, 0.0119], ["C", 0.0005, 0.8336, 0.0132], ["C", 0.0007, 0.3307, 0.0123], ["Si", 0.1673, 0.6676, 0.0528], ["Si", 0.3332, 0.0002, 0.0511], ["Si", 0.1674, 0.1669, 0.0514], ["Si", 0.3344, 0.5, 0.0518], ["Si", 0.5004, 0.8332, 0.0513], ["Si", 0.4999, 0.3326, 0.0514], ["Si", 0.6668, 0.6674, 0.0514], ["Si", 0.8327, 0.9988, 0.0511], ["Si", 0.6661, 0.166, 0.0511], ["Si", 0.8325, 0.5, 0.0523], ["Si", 1.0, 0.8341, 0.0516], ["Si", 0.0, 0.3319, 0.0523], ["C", 0.1667, 0.5, 0.0647], ["C", 0.3333, 0.8333, 0.0647], ["C", 0.1667, 1.0, 0.0647], ["C", 0.3333, 0.3333, 0.0647], ["C", 0.5, 0.6667, 0.0647], ["C", 0.5, 0.1667, 0.0647], ["C", 0.6667, 0.5, 0.0647], ["C", 0.8333, 0.8333, 0.0647], ["C", 0.6667, 1.0, 0.0647], ["C", 0.8333, 0.3333, 0.0647], ["C", 0.0, 0.6667, 0.0647], ["C", 0.0, 0.1667, 0.0647], ["Si", 0.1667, 0.5, 0.1037], ["Si", 0.3333, 0.8333, 0.1037], ["Si", 0.1667, 1.0, 0.1037], ["Si", 0.3333, 0.3333, 0.1037], ["Si", 0.5, 0.6667, 0.1037], ["Si", 0.5, 0.1667, 0.1037], ["Si", 0.6667, 0.5, 0.1037], ["Si", 0.8333, 0.8333, 0.1037], ["Si", 0.6667, 1.0, 0.1037], ["Si", 0.8333, 0.3333, 0.1037], ["Si", 0.0, 0.6667, 0.1037], ["Si", 0.0, 0.1667, 0.1037], ["C", 0.1667, 0.6667, 0.1166], ["C", 0.3333, 0.0, 0.1166], ["C", 0.1667, 0.1667, 0.1166], ["C", 0.3333, 0.5, 0.1166], ["C", 0.5, 0.8333, 0.1166], ["C", 0.5, 0.3333, 0.1166], ["C", 0.6667, 0.6667, 0.1166], ["C", 0.8333, 0.0, 0.1166], ["C", 0.6667, 0.1667, 0.1166], ["C", 0.8333, 0.5, 0.1166], ["C", 0.0, 0.8333, 0.1166], ["C", 0.0, 0.3333, 0.1166], ["Si", 0.1667, 0.6667, 0.1555], ["Si", 0.3333, 0.0, 0.1555], ["Si", 0.1667, 0.1667, 0.1555], ["Si", 0.3333, 0.5, 0.1555], ["Si", 0.5, 0.8333, 0.1555], ["Si", 0.5, 0.3333, 0.1555], ["Si", 0.6667, 0.6667, 0.1555], ["Si", 0.8333, 0.0, 0.1555], ["Si", 0.6667, 0.1667, 0.1555], ["Si", 0.8333, 0.5, 0.1555], ["Si", 0.0, 0.8333, 0.1555], ["Si", 0.0, 0.3333, 0.1555], ["C", 1.0, 0.5, 0.1683], ["C", 0.1667, 0.8333, 0.1683], ["C", 0.0, 0.0, 0.1683], ["C", 0.1667, 0.3333, 0.1683], ["C", 0.3333, 0.6667, 0.1683], ["C", 0.3333, 0.1667, 0.1683], ["C", 0.5, 0.5, 0.1683], ["C", 0.6667, 0.8333, 0.1683], ["C", 0.5, 1.0, 0.1683], ["C", 0.6667, 0.3333, 0.1683], ["C", 0.8333, 0.6667, 0.1683], ["C", 0.8333, 0.1667, 0.1683], ["Si", 1.0, 0.5, 0.2073], ["Si", 0.1667, 0.8333, 0.2073], ["Si", 0.0, 0.0, 0.2073], ["Si", 0.1667, 0.3333, 0.2073], ["Si", 0.3333, 0.6667, 0.2073], ["Si", 0.3333, 0.1667, 0.2073], ["Si", 0.5, 0.5, 0.2073], ["Si", 0.6667, 0.8333, 0.2073], ["Si", 0.5, 1.0, 0.2073], ["Si", 0.6667, 0.3333, 0.2073], ["Si", 0.8333, 0.6667, 0.2073], ["Si", 0.8333, 0.1667, 0.2073], ["C", 0.1667, 0.6667, 0.2203], ["C", 0.3333, 0.0, 0.2203], ["C", 0.1667, 0.1667, 0.2203], ["C", 0.3333, 0.5, 0.2203], ["C", 0.5, 0.8333, 0.2203], ["C", 0.5, 0.3333, 0.2203], ["C", 0.6667, 0.6667, 0.2203], ["C", 0.8333, 0.0, 0.2203], ["C", 0.6667, 0.1667, 0.2203], ["C", 0.8333, 0.5, 0.2203], ["C", 0.0, 0.8333, 0.2203], ["C", 0.0, 0.3333, 0.2203], ["H", 0.1667, 0.6667, 0.2423], ["H", 0.3333, 0.0, 0.2423], ["H", 0.1667, 0.1667, 0.2423], ["H", 0.3333, 0.5, 0.2423], ["H", 0.5, 0.8333, 0.2423], ["H", 0.5, 0.3333, 0.2423], ["H", 0.6667, 0.6667, 0.2423], ["H", 0.8333, 0.0, 0.2423], ["H", 0.6667, 0.1667, 0.2423], ["H", 0.8333, 0.5, 0.2423], ["H", 0.0, 0.8333, 0.2423], ["H", 0.0, 0.3333, 0.2423], ["O", 0.9706, 0.309, 0.6499], ["Y", 0.4569, 0.9378, 0.8867], ["Y", 0.1318, 0.1652, 0.8732], ["O", 0.6695, 0.3388, 0.9645], ["Y", 0.0751, 0.3157, 0.8161], ["O", 0.7058, 0.8559, 0.5976], ["O", 0.4631, 0.4812, 0.7736], ["O", 0.8373, 0.7765, 0.7085], ["O", 0.9603, 0.1114, 0.8429], ["Y", 0.2024, 0.9908, 0.9381], ["O", 0.1292, 0.0892, 0.7218], ["O", 0.1588, 0.8207, 0.9667], ["O", 0.6621, 0.3253, 0.5987], ["O", 0.0922, 0.2457, 0.7754], ["Y", 0.4493, 0.4971, 0.8169], ["Y", 0.4651, 0.6594, 0.9423], ["O", 0.535, 0.6649, 0.849], ["Y", 0.8769, 0.7977, 0.6265], ["O", 0.0614, 0.733, 0.8204], ["O", 0.3267, 0.6994, 0.6536], ["O", 0.8288, 0.2015, 0.5972], ["Sr", 0.9193, 0.0261, 0.7513], ["O", 0.4305, 0.1119, 0.9141], ["Sr", 0.2497, 0.4822, 0.7563], ["Y", 0.3093, 0.7042, 0.6979], ["O", 0.027, 0.5264, 0.5988], ["O", 0.6577, 0.8199, 0.9649], ["O", 0.0721, 0.0835, 0.9145], ["O", 0.2701, 0.3534, 0.8443], ["Sr", 0.0731, 0.9683, 0.8129], ["O", 0.71, 0.4486, 0.7084], ["Y", 0.6661, 0.5687, 0.8743], ["O", 0.9892, 0.9974, 0.5984], ["O", 0.8134, 0.8794, 0.7987], ["O", 0.835, 0.0884, 0.7088], ["Y", 0.4955, 0.3501, 0.935], ["Sr", 0.6907, 0.1936, 0.6962], ["O", 0.3691, 0.1724, 0.5976], ["O", 0.447, 0.4855, 0.9055], ["O", 0.0283, 0.7756, 0.915], ["O", 0.4779, 0.9488, 0.8409], ["Y", 0.9098, 0.6351, 0.6949], ["Sr", 0.8753, 0.3118, 0.8763], ["O", 0.3896, 0.4113, 0.7165], ["Y", 0.8554, 0.4005, 0.6272], ["O", 0.3118, 0.1272, 0.7983], ["Sr", 0.5891, 0.4726, 0.6271], ["Y", 0.6675, 0.1577, 0.9381], ["O", 0.3106, 0.6572, 0.9677], ["O", 0.1961, 0.0058, 0.8586], ["O", 0.5321, 0.7707, 0.7116], ["Y", 0.3215, 0.551, 0.8784], ["Y", 0.1918, 0.117, 0.6248], ["O", 0.4747, 0.5363, 0.5974], ["Y", 0.729, 0.8793, 0.6876], ["Sr", 0.8502, 0.8559, 0.9326], ["O", 0.4993, 0.4993, 0.9664], ["Y", 0.2793, 0.7545, 0.8251], ["O", 0.4261, 0.1292, 0.7039], ["Sr", 0.3312, 0.2219, 0.7549], ["Sr", 0.0932, 0.2656, 0.6945], ["O", 0.8685, 0.5426, 0.8657], ["Y", 0.8997, 0.5603, 0.9363], ["Y", 0.4875, 0.3395, 0.6888], ["O", 0.8949, 0.3582, 0.9258], ["O", 0.805, 0.6334, 0.5968], ["Y", 0.8528, 0.5249, 0.823], ["O", 0.6832, 0.0782, 0.8967], ["O", 0.3393, 0.1755, 0.9657], ["O", 0.5013, 0.9741, 0.5979], ["O", 0.8392, 0.1579, 0.9652], ["O", 0.836, 0.6697, 0.9662], ["Y", 0.8719, 0.0986, 0.6294], ["O", 0.2282, 0.7055, 0.8667], ["O", 0.261, 0.5563, 0.8064], ["Y", 0.5277, 0.7942, 0.6249], ["O", 0.1165, 0.3541, 0.8922], ["O", 0.3208, 0.6795, 0.5988], ["O", 0.1502, 0.2876, 0.5981], ["O", 0.6148, 0.4423, 0.834], ["Y", 0.1762, 0.7427, 0.6285], ["Y", 0.1997, 0.994, 0.6918], ["O", 0.0179, 0.0036, 0.966], ["O", 0.9031, 0.3607, 0.8235], ["O", 0.5073, 0.0015, 0.9654], ["O", 0.6467, 0.303, 0.6543], ["O", 0.656, 0.9999, 0.6505], ["O", 0.8389, 0.7936, 0.8645], ["O", 0.2787, 0.9828, 0.6464], ["O", 0.1472, 0.8564, 0.5968], ["O", 0.6729, 0.7236, 0.6489], ["O", 0.1548, 0.5021, 0.7118], ["Sr", 0.4422, 0.1635, 0.8366], ["O", 0.9938, 0.0061, 0.6542], ["Y", 0.7427, 0.8918, 0.8386], ["Y", 0.0484, 0.7726, 0.8712], ["Y", 0.0313, 0.2516, 0.935], ["O", 0.1791, 0.3483, 0.9664], ["O", 0.3286, 0.3021, 0.6532], ["O", 0.1474, 0.7784, 0.7011], ["Y", 0.5026, 0.1176, 0.6279], ["Sr", 0.2374, 0.4607, 0.6309], ["Sr", 0.6096, 0.6072, 0.7361], ["O", 0.9462, 0.6409, 0.6485], ["O", 0.4435, 0.7493, 0.9044], ["O", 0.7042, 0.4974, 0.9143]]}, "definitions": "The barrier for holes is the channel's valence edge less the insulator's, and that for electrons is the insulator's conduction edge less the channel's. By our own rule, the glass's valence edge passes over one filled level for every 20 anions, which in oxides usually puts it 0.2 to 0.7 eV under the highest, and with nitrogen can put it further. Its conduction edge passes over up to as many empty levels that are spread over fewer than ten atoms.", "run_times": ["r²SCAN and HSE06 on the channel's crystal (8 atoms): 8 s on 16 vCPUs (Intel Xeon).", "melt, quench and vibrations of the glass with PET-MAD, 6 runs (101 atoms): 2,363 to 3,747 s each on 4 vCPUs (AMD EPYC).", "r²SCAN relaxation of the glass in the DFT code, 6 runs (101 atoms): 216 to 734 s each on 16 vCPUs (Intel Xeon).", "levels of the glass in the DFT code, once with HSE06 and twice with dielectric-dependent PBE0, 6 runs (101 atoms): 351 to 539 s each on 16 vCPUs (Intel Xeon).", "melt and quench of the insulator on the channel with PET-MAD, 10 runs (274 atoms): 1,150 to 2,114 s each on 16 vCPUs (AMD EPYC, Intel Xeon).", "r²SCAN relaxation of the stack in the DFT code, 10 runs (370 atoms): 335 to 698 s each on 16 vCPUs (Intel Xeon)."]}